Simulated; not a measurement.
{"formula": "RbIn5Br6", "space_group": "C2/m", "property": "electric field gradients and quadrupole couplings", "method": {"name": "r²SCAN+rVV10", "program": "dft", "known_error": "In our tests on 74 crystals, 83 quadrupole couplings of various elements lay typically 10% from the measured ones, and within 25% four times in five, though small ones can be far off."}, "notes": ["The gradients are for atoms at rest. Vzz is the tensor's principal value of largest size. A coupling is the size of eQVzz/h, for the isotope's tabulated quadrupole moment Q (Stone, IAEA, INDC(NDS)-0833, 2021). A site's number counts its element's sites in the structure's order.", "Spin–orbit coupling is left out, which can move the gradients at and beside In. In our tests it moved some heavy elements' by next to nothing, and Bi's in Bi₂Se₃ by over half.", "The remaining notes are on the crystal's structure and ground state.", "The gap of a halide in r²SCAN+rVV10 is typically 25 to 35% too narrow, by our tests."], "values": {"sites": {"Rb": {"Vzz_1e21_V_per_m2": -1.29, "asymmetry": 0.75, "isotope": "87Rb", "quadrupole_coupling_size_MHz": 4.17, "highest_NQR_line_MHz": 2.27}, "In1": {"Vzz_1e21_V_per_m2": 1.14, "asymmetry": 0.41, "isotope": "115In", "quadrupole_coupling_size_MHz": 21.3, "highest_NQR_line_MHz": 3.5}, "In2": {"Vzz_1e21_V_per_m2": 1.14, "asymmetry": 0.11, "isotope": "115In", "quadrupole_coupling_size_MHz": 21.4, "highest_NQR_line_MHz": 3.56}, "In3": {"Vzz_1e21_V_per_m2": -0.52, "asymmetry": 0.57, "isotope": "115In", "quadrupole_coupling_size_MHz": 9.64, "highest_NQR_line_MHz": 1.56}, "Br1": {"Vzz_1e21_V_per_m2": -3.69, "asymmetry": 0.12, "Vzz_axis": "along its bonds to In and Rb", "isotope": "79Br", "quadrupole_coupling_size_MHz": 27.5, "highest_NQR_line_MHz": 13.8}, "Br2": {"Vzz_1e21_V_per_m2": -1.98, "asymmetry": 0.66, "Vzz_axis": "along its bonds to In and Rb", "isotope": "79Br", "quadrupole_coupling_size_MHz": 14.8, "highest_NQR_line_MHz": 7.9}}}, "structure": {"cell": {"a": 8.134, "b": 13.74, "c": 8.142, "beta": 108.49}, "sites": [["Rb", "2a", 0, 0, 0], ["In", "2d", 0, 0.5, 0.5], ["In", "4g", 0, 0.3313, 0], ["In", "4h", 0, 0.1623, 0.5], ["Br", "4i", 0.2695, 0, 0.765], ["Br", "8j", 0.2398, 0.3294, 0.7386]], "relaxed_in": "r²SCAN+rVV10", "starting_structure": "a calculated one from the Alexandria database"}, "ground_state": {"method": "r²SCAN+rVV10", "program": "dft", "energy_above_hull_meV_per_atom": 72, "magnetic_order": "none"}, "notes_on_the_results": {"notes": ["By Löwdin's projections, Br1's p orbital along the axis of Vzz holds 1.85 electrons, and the two across it 1.78 each on average; Br2's p orbital along the axis of Vzz holds 1.83 electrons, and the two across it 1.78 each on average. These counts move charge from anions to cations, so they compare only between sites with like neighbours, and to about 0.03 electron. In our tests an imbalance of under 0.2 electron followed the gradient poorly."]}, "run_times": {"this_property": ["r²SCAN+rVV10 single point with electric field gradients (12 atoms, 96 k-points): 12 s on 16 vCPUs (Intel Xeon).", "r²SCAN+rVV10 single point (12 atoms, 96 k-points): 14 s on 16 vCPUs (Intel Xeon).", "Together these used 6.9 vCPU-minutes."]}}